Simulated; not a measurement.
{"material": "amorphous B₆₃Si₂₀Ba₁₇ oxide", "nominal_atomic_percent": {"B": 25.05, "Ba": 6.76, "O": 60.24, "Si": 7.95}, "how_its_cells_were_made": "The learned potential PET-MAD-S 1.6 cooled 6 melts of about 101 atoms (starting temperature 3000 to 4200 K) at 82 to 120 K/ps, with its pressure corrected to DFT's, to 45% of their starting temperature, and then to 300 K in a few ps. VASP, in r²SCAN+rVV10 without spin, then relaxed each glass's atoms and volume at 0 K. Springs kept the hot anions from pairing. So fast a quench leaves more disorder than a real glass has, and the composition may really crystallise or unmix.", "cell": "Number 1 of 6. One cell's values scatter about the glass's.", "atoms_in_the_cell": {"B": 26, "Ba": 7, "O": 62, "Si": 8}, "structure": {"method": "A learned potential's quench, last relaxed in r²SCAN+rVV10 by our DFT code.", "cubic_cell_side_angstrom": 11.049, "positions_angstrom": {"B": [[7.54, 3.73, 8.04], [6.69, 8.47, 6.49], [3.79, 5.12, 0.59], [10.52, 7.21, 5.14], [4.31, 8.84, 10.72], [10.61, 9.44, 4.08], [6.51, 10.02, 10.88], [1.61, 10.8, 8.22], [1.83, 10.29, 3.47], [7.08, 10.8, 7.23], [7.58, 3.66, 5.76], [9.55, 6.03, 1.44], [5.15, 6.53, 3.83], [2.19, 3.2, 0.74], [6.04, 10.82, 2.1], [8.79, 6.94, 9.29], [4.32, 7.45, 1.81], [8.59, 2.93, 10.04], [3.46, 9.22, 4.95], [7.47, 5.05, 9.93], [10.41, 10.93, 10.57], [3.91, 2.28, 4.74], [3.19, 2.99, 6.32], [8.16, 0.5, 9.52], [10.92, 4.76, 5.73], [3.39, 6.83, 5.53]], "Ba": [[9.93, 9.64, 7.32], [6.84, 3.8, 2.29], [9.83, 1.61, 4.11], [1.75, 4.9, 3.18], [7.88, 8.01, 3.1], [0.32, 2.75, 8.21], [4.69, 2.87, 9.12]], "O": [[1.55, 6.89, 8.61], [9.09, 7.33, 5.53], [10.8, 8.07, 4.01], [9.58, 10.02, 4.71], [9.65, 0.28, 9.52], [8.24, 4.9, 6.02], [7.04, 9.4, 7.44], [0.58, 0.45, 10.75], [9.63, 7.95, 9.71], [10.06, 9.88, 0.36], [6.55, 0.26, 6.06], [2.55, 0.29, 3.04], [2.55, 0.39, 9.06], [7.9, 6.36, 10.14], [2.4, 9.19, 4.11], [2.79, 3.15, 4.94], [6.29, 5.92, 3.84], [8.7, 3.29, 8.57], [4.42, 1.78, 3.64], [6.41, 10.67, 3.43], [0.95, 8.17, 10.83], [0.2, 5.18, 7.07], [4.31, 2.14, 6.08], [1.32, 9.45, 8.55], [8.96, 6.57, 8.0], [4.25, 10.33, 5.05], [3.86, 6.2, 1.54], [6.94, 3.22, 6.93], [2.24, 2.5, 10.48], [3.68, 8.15, 5.78], [2.49, 4.62, 0.58], [7.87, 4.05, 10.74], [6.68, 9.97, 1.23], [3.17, 2.68, 1.7], [9.98, 2.94, 10.52], [6.79, 7.13, 6.73], [5.36, 9.56, 10.27], [0.9, 0.33, 7.28], [9.89, 7.41, 1.25], [8.44, 5.78, 2.09], [4.85, 4.64, 11.03], [6.82, 4.71, 8.74], [7.68, 3.0, 4.64], [2.76, 3.43, 7.47], [0.46, 10.3, 3.4], [0.3, 7.66, 6.32], [5.2, 0.7, 1.65], [3.4, 8.39, 9.81], [3.07, 0.35, 0.67], [6.36, 8.87, 5.23], [4.21, 8.53, 1.0], [7.51, 10.42, 10.12], [4.92, 7.69, 3.02], [0.86, 3.04, 1.35], [10.91, 3.48, 5.44], [7.79, 0.54, 8.04], [9.35, 2.86, 2.04], [2.46, 6.14, 6.24], [4.01, 6.11, 4.56], [10.84, 5.81, 4.8], [10.48, 5.12, 1.0], [7.82, 1.73, 10.17]], "Si": [[5.84, 10.41, 4.92], [10.4, 8.33, 0.06], [1.84, 8.22, 9.48], [3.63, 1.17, 2.14], [10.36, 3.45, 0.98], [1.13, 6.51, 7.1], [8.23, 6.4, 6.55], [2.12, 0.87, 10.57]]}}, "density": {"method": "The volume that VASP's r²SCAN+rVV10 gave after the learned potential's quench.", "known_error": "It was 4% from the measured density (root mean square) in 45 oxide glasses and dense films.", "g_per_cm3": 3.03}, "thermal_conductivity": {"method": "Calculated by the harmonic theory of Allen and Feldman, in r²SCAN+rVV10 without spin, by our plane-wave PAW DFT code. That relaxed the cell's atoms again at its volume, to 0.003 eV/Å, and found its force constants by perturbation theory, at 500 eV and Γ. They were interpolated to 4×4×4 wavevectors, with the long-ranged forces of the Born charges. A mode's diffusivity sums its couplings to the others by the heat flux, and we gave that sum's delta function a Gaussian's standard deviation of 1.7 meV, which is four spacings of the lower half of the modes. The modes have Bose–Einstein statistics, and the structure is frozen at every temperature. Anharmonicity, the long free paths of sound waves, any electrons' heat and a film's interfaces are left out.", "known_error": "It usually reads low, and it failed its check on films. For about 55 bulk oxide glasses at room temperature, it gave a median 0.8 of the measured value, and 0.65 to 1.1 for eight in ten. About a quarter of those were measured as diffusivities, which we multiplied by our own heat capacities. For 19 oxide and nitride films the median was 0.8 too, but that range was 0.5 to 1.6, and it predicted the changes between one laboratory's films no better than assuming none. In–Zn and In–Ga–Zn oxides read 0.45 to 0.75, and no oxide of Hf or Zr could be checked. Other temperatures are nearly unchecked, and the cold values can be much lower still, as Si₃N₄'s was at 100 K.", "at_300_k_w_per_m_k": 0.516, "along_x_y_and_z_at_300_k_w_per_m_k": [0.48, 0.526, 0.543], "by_temperature_w_per_m_k": {"100 K": 0.288, "150 K": 0.369, "200 K": 0.429, "250 K": 0.477, "300 K": 0.516, "400 K": 0.577, "500 K": 0.62, "600 K": 0.65}}, "dielectric_response": {"method": "Perturbation theory in r²SCAN+rVV10 by our DFT code, on a shifted 2×2×2 mesh, with the ions' part from the harmonic modes at Γ. One soft mode can dominate that part in a cell.", "known_error": "These weren't themselves checked against measurements. In 356 oxide cells both constants were a median 2% above those of a method in VASP, whose static constant erred by about 25% against measured oxides. That one was 1.6 to 1.8 times too high for five of nine films with much La or Zr, and only 0.4 to 0.6 of the four highest measured constants, those of Nb₂O₅, SrTa₂O₆, LaLuO₃ and a bismuth borate.", "electronic_dielectric_constant": 2.48, "static_dielectric_constant": 6.14, "mean_born_charges_e": {"B": 2.2, "Ba": 2.6, "O": -1.64, "Si": 3.31}}, "run_times": ["r²SCAN+rVV10 relaxation, perturbation theory with a field and Allen–Feldman sums in our DFT code (103 atoms): 412 s on 16 vCPUs (AMD EPYC)."]}